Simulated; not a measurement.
{"title": "Dissociative adsorption, on bare monoclinic ZrO₂(-111): TiCl₄ dissociates at its bond to Cl", "sort": "dissociative adsorption", "process": "Steps of this sort occur in chemical vapour and atomic layer deposition. These molecules and this surface are one of many combinations that were calculated for comparison, and need not be a working process.", "equation": "TiCl₄ → TiCl₃* + Cl*", "notation": "A star marks what is bound to the surface.", "surface": "bare monoclinic ZrO₂(-111)", "molecules": ["TiCl₄, titanium tetrachloride"], "series": [{"series": "on several surfaces: TiCl₄ dissociates at its bond to Cl", "what_changes": "the surface", "here": "bare monoclinic ZrO₂(-111)"}, {"series": "on bare monoclinic ZrO₂(-111): MCl₄ dissociates at its bond to Cl", "what_changes": "the central atom M", "here": "Ti"}, {"series": "on bare monoclinic ZrO₂(-111): TiL₄ dissociates at its bond to L", "what_changes": "the ligand L", "here": "Cl"}, {"series": "on bare monoclinic ZrO₂(-111): TiCl₄ loses one Cl after another, the first as it arrives from the gas", "what_changes": "the number of ligands already lost", "here": 0}], "method": {"slab": "The slab was cut from the bulk crystal, with 3 trilayers, of which the lowest is held. Its back is bare and relaxed. The cell has r²SCAN+rVV10's own lattice constants. For this record DFT relaxed all but the 36 held atoms of the slab's 108 (Zr₃₆O₇₂), in a periodic cell of 11.97 by 12.18 Å at 114° (1.33 nm²) that is 27.5 Å high. Any DFT that went into making the slab beforehand, as for its lattice constants, was done in our DFT code, another plane-wave PAW code.", "dft": "Plane-wave PAW DFT in VASP 6.6.1, with a cutoff of 500 eV, the Γ point alone, Gaussian smearing of 0.01 eV and a dipole correction. Each gas is one molecule in a box, at the same cutoff. The PAW datasets are VASP's Cl_h, O_GW_new, Ti_sv_GW and Zr_sv_GW, whose projectors are applied in real space on slabs. Structures were converged on r²SCAN+rVV10's own forces, to 0.03 eV/Å unless a doubt says otherwise, by our optimiser, in which a learned potential only chooses the next point. Each energy is then a single point from a fresh start, with its total moment held at a whole number. Where a closed shell on a slab had orbitals that polarise easily, or a narrow gap, a start with opposed moments was tried too, and a triplet if that won, if the gap was narrow or, in r²SCAN+rVV10, if one atom had filled and empty levels close together. A molecule with a small gap was tried at other total moments. Other methods began from r²SCAN+rVV10's moments, and on a slab kept an open shell's total. The lowest state is given, and that search can miss a lower one. The values in HSE06-D3(BJ), rev-vdW-DF2 and RPBE are such single points on r²SCAN+rVV10's structures, and not those methods' own minima or saddles. RPBE has no dispersion term, so can put a state that dispersion binds, as it does a large adsorbed molecule, far too high. Short launches in RPBE start each run, seed its spins, and print the charges of r²SCAN+rVV10's orbitals, which they then hold still. Their energies and forces, of which VASP can warn, aren't used.", "search": "Paths were searched with the potential PET-MAD (PET-MAD-S 1.6, learned from r²SCAN without spin), with D3(BJ) added. From 16 choices of reacting atoms it relaxed 213 poses with the bonds half made, tried to climb from 28 of them to saddles, and drove the bonds from 20 other starts, and found 15 paths, repeats included. The choices were of these sorts: with the molecule's Ti brought to an O atom bonded to two Zr, and its Cl to a Zr atom bonded to six O, across the bond between those; with the molecule's Ti brought to an O atom bonded to two Zr, and its Cl to a Zr atom bonded to six O; with the molecule's Ti brought to an O atom bonded to three Zr, and its Cl to a Zr atom bonded to six O, across the bond between those; with the molecule's Ti brought to an O atom bonded to three Zr, and its Cl to a Zr atom bonded to six O; with the molecule's Ti brought to an O atom bonded to four Zr, and its Cl to a Zr atom bonded to six O; with the molecule's Ti brought to an O atom bonded to four Zr, and its Cl to a Zr atom bonded to six O, across the bond between those. A second learned potential made 140 further searches for saddles and relaxed 200 poses of the adsorbed gas. 4 of the lowest paths were then tried in DFT. The record gives one that runs downhill from the gas if there is one, and otherwise the lowest, preferring those without side reactions. Each saddle has a negative curvature in DFT, and was followed down on both sides. A lower path, or another reaction altogether, may exist. Any barrier between the gas and the path's start wasn't searched for in DFT.", "zero_point_terms": "They are harmonic, from the vibrations of 13 atoms at and around the reacting bonds, with all the others held. Each is for r²SCAN+rVV10's own states, and needn't suit a method whose value is between others. DFT's are from central differences of 0.03 Å, which soften the turning of an X–H, so that a free H₂'s or HF's reads up to about 200i cm⁻¹. "}, "known_errors": ["This sort of step missed our check against measurements. Against 2 measured activation energies of water's and methanol's sticking on Si(001), with zero-point terms added, r²SCAN+rVV10 was off by 0.45 eV on average (123% of their mean size), and too low in each. On the same structures the error was 0.27 eV (74%) in HSE06-D3(BJ), 0.33 eV (92%) in rev-vdW-DF2, 0.15 eV (40%) in RPBE. An apparent activation energy of sticking is only a rough measure of the saddle's energy from the gas. No precursor was checked. These checks, and any counts of repeated searches, are from calculations in our DFT code, another code. On our DFT code's structures for 81 cases, VASP's barriers and energies differed from that code's by a mean 0.016 eV in r²SCAN+rVV10 (1.4% of their mean size), by 0.009 eV or less in HSE06-D3(BJ) and RPBE (under 1%), and by 0.031 eV in rev-vdW-DF2 (3%). In the 38 quickest of 64 cases that were repeated whole, r²SCAN+rVV10's values differed by a median 0.013 eV (1%). But three of those searches ended with another path or site, and had values up to fourfold, or 1.5 eV, apart.", "In 97 random steps of this kind, searched with one potential, a second search with twice the tries found a path more than 0.1 eV lower, or one with no barrier, in 16, where barriers averaged 0.9 eV. Three slower ones hadn't ended, and neither search can find a mechanism that wasn't among its routes.", "In our DFT code, a finer k-mesh moved barriers and reaction energies by under 0.01 eV on average (under 1%), and by 0.17 eV at most.", "Energies are electronic ones, extrapolated to no smearing, with no zero-point, thermal or entropy terms and no spin–orbit coupling. They hold for this slab and coverage, and the slab's size wasn't varied for this case."], "reacting_bonds": {"site_and_mechanism": "with the molecule's Ti brought to an O atom bonded to two Zr, and its Cl to a Zr atom bonded to six O, across the bond between those", "bonds_to_form": ["Ti109–O107", "Cl111–Zr97"], "bonds_to_break": ["Ti109–Cl111"], "bonds_free_to_break_or_stay": ["O107–Zr97"]}, "outcome": "One saddle was found on the path.", "values": [{"quantity": "barrier", "definition": "The energy of the saddle less that of the path's start.", "eV": {"r²SCAN+rVV10": 0.34, "HSE06-D3(BJ)": 0.28, "rev-vdW-DF2": 0.35, "RPBE": 0.47}, "agreement": "The slab's 3 methods with dispersion span 0.07 eV, or 21% of r²SCAN+rVV10's value.", "zero_point_term_to_add_eV": {"r²SCAN+rVV10": 0.01}}, {"quantity": "saddle's energy from the gas", "definition": "The energy of the saddle less that of the reactants apart. It's negative where the saddle lies below the gas's level.", "eV": {"r²SCAN+rVV10": -2.71, "HSE06-D3(BJ)": -3.11, "rev-vdW-DF2": -2.28, "RPBE": -0.47}, "agreement": "The slab's 3 methods with dispersion agree on the sign, and span 0.83 eV, or 31% of r²SCAN+rVV10's value. RPBE, without dispersion, has the same sign as r²SCAN+rVV10.", "zero_point_term_to_add_eV": {"r²SCAN+rVV10": 0.04}}, {"quantity": "reverse barrier", "definition": "The energy of the saddle less that of the path's end.", "eV": {"r²SCAN+rVV10": 0.3, "HSE06-D3(BJ)": 0.27, "rev-vdW-DF2": 0.29, "RPBE": 0.2}, "agreement": "The slab's 3 methods with dispersion span 0.03 eV, or 10% of r²SCAN+rVV10's value.", "zero_point_term_to_add_eV": {"r²SCAN+rVV10": 0.0}}, {"quantity": "adsorption energy", "definition": "The energy of the path's start less that of the reactants apart. It's negative where the gas binds, before it reacts. Places near the reacting sites were searched, and DFT also began from the lowest pose of a separate search over the whole face.", "eV": {"r²SCAN+rVV10": -3.05, "HSE06-D3(BJ)": -3.39, "rev-vdW-DF2": -2.63, "RPBE": -0.94}, "agreement": "The slab's 3 methods with dispersion agree on the sign, and span 0.76 eV, or 25% of r²SCAN+rVV10's value. RPBE, without dispersion, has the same sign as r²SCAN+rVV10.", "zero_point_term_to_add_eV": {"r²SCAN+rVV10": 0.03}}, {"quantity": "reaction energy", "definition": "The energy of the path's end less that of the reactants apart. It's negative where the step releases energy. The product is the minimum in which this path ends, and may not be the lowest.", "eV": {"r²SCAN+rVV10": -3.02, "HSE06-D3(BJ)": -3.39, "rev-vdW-DF2": -2.57, "RPBE": -0.67}, "agreement": "The slab's 3 methods with dispersion agree on the sign, and span 0.82 eV, or 27% of r²SCAN+rVV10's value. RPBE, without dispersion, has the same sign as r²SCAN+rVV10.", "zero_point_term_to_add_eV": {"r²SCAN+rVV10": 0.04}}, {"quantity": "reaction energy to the lowest product found", "definition": "The same equation's energy, to the lowest product of a separate search over sites and conformers, which a learned potential proposed and DFT relaxed. No path to that product was calculated. This case's series take this value. Its route or site, before it relaxed: with the molecule's Ti brought to an O atom bonded to two Zr, and its Cl to a Zr atom bonded to six O, across the bond between those. In it Zr97 is bonded to O73, O76, O100, O94, O103, O107 and Cl110; O107 is bonded to Ti109, Zr83 and Zr97; Ti109 is bonded to O107, O104, Cl112, Cl113 and Cl111; Cl110 is bonded to Zr90, Zr97 and Zr82.", "eV": {"r²SCAN+rVV10": -3.11, "HSE06-D3(BJ)": -3.43, "rev-vdW-DF2": -2.68, "RPBE": -0.86}, "agreement": "The slab's 3 methods with dispersion agree on the sign, and span 0.75 eV, or 24% of r²SCAN+rVV10's value. RPBE, without dispersion, has the same sign as r²SCAN+rVV10."}], "rate_constants": {"about": "log₁₀ of rates in s⁻¹ over one saddle at one site, by harmonic transition-state theory. Each takes its method's energies, and r²SCAN+rVV10's quantum vibrations of the atoms that the zero-point terms cover, with those under 50 cm⁻¹ raised to that. The spread is that of the methods with dispersion. It isn't the whole error, since tunnelling, other paths, anharmonic motion and the other atoms' entropy are left out. None is given where a barrier is too low for the theory, or from a molecule that the method binds by under 3kT. They haven't been checked against measurements, and aren't rates of growth or etching.", "tables": [{"of": "From the path's start over the saddle. The molecule can desorb instead, so this doesn't rank gases by how readily they react.", "rates": [{"celsius": 100, "log10_per_second": {"r²SCAN+rVV10": 7.7, "HSE06-D3(BJ)": 8.5, "rev-vdW-DF2": 7.5, "RPBE": 5.9}, "spread_in_decades": 1.0}, {"celsius": 200, "log10_per_second": {"r²SCAN+rVV10": 8.7, "HSE06-D3(BJ)": 9.3, "rev-vdW-DF2": 8.5, "RPBE": 7.3}, "spread_in_decades": 0.8}, {"celsius": 300, "log10_per_second": {"r²SCAN+rVV10": 9.3, "HSE06-D3(BJ)": 9.8, "rev-vdW-DF2": 9.2, "RPBE": 8.2}, "spread_in_decades": 0.6}, {"celsius": 400, "log10_per_second": {"r²SCAN+rVV10": 9.8, "HSE06-D3(BJ)": 10.2, "rev-vdW-DF2": 9.6, "RPBE": 8.8}, "spread_in_decades": 0.6}]}, {"of": "Backwards from the path's end over the saddle.", "rates": [{"celsius": 100, "log10_per_second": {"r²SCAN+rVV10": 8.4, "HSE06-D3(BJ)": 8.8, "rev-vdW-DF2": 8.6, "RPBE": 9.8}, "spread_in_decades": 0.4}, {"celsius": 200, "log10_per_second": {"r²SCAN+rVV10": 9.3, "HSE06-D3(BJ)": 9.6, "rev-vdW-DF2": 9.4, "RPBE": 10.4}, "spread_in_decades": 0.3}, {"celsius": 300, "log10_per_second": {"r²SCAN+rVV10": 9.9, "HSE06-D3(BJ)": 10.1, "rev-vdW-DF2": 10.0, "RPBE": 10.8}, "spread_in_decades": 0.2}, {"celsius": 400, "log10_per_second": {"r²SCAN+rVV10": 10.3, "HSE06-D3(BJ)": 10.5, "rev-vdW-DF2": 10.4, "RPBE": 11.0}, "spread_in_decades": 0.2}]}]}, "notes": ["In the potential, 1 of the 15 paths that were found reached the product with no saddle.", "HSE06-D3(BJ)'s exact exchange is on VASP's coarser grid (PRECFOCK = Fast). "], "states": {"about": "All of these are r²SCAN+rVV10's, unless a key names another method. An atom's number is its place in the cell, and a bonded neighbour is any atom within about 1.3 times the sum of the covalent radii, which at a saddle can be a mere contact. Energies count from the surface before the step, with any arriving gas far away. An imaginary wavenumber is from DFT's curvature along a direction that the optimiser's model gave, so its size is roughly a lower limit. A slab's gap and edges are those of the whole thin slab at its k-points, surface states and underside included, so they aren't the material's own. Where a molecule has no bound empty level, its LUMO is a state of its box. The dipole is the whole cell's, and is positive where its positive end is on top. Bader's charges are from VASP's smooth valence density, in basins that critic2 found, and in tests lay up to 0.23 e from those of our DFT code (about 6% of Si's, and 10% of H's). ", "in_order": [{"state": "the surface before the step", "is": "a minimum", "lengths_Å": {"O107–Zr97": 1.98}, "bonded_neighbours_Å": {"Zr97": "O107 1.98, O73 2.00, O94 2.13, O76 2.26, O103 2.27, O100 2.28", "O107": "Zr97 1.98, Zr83 1.98"}, "bader_charges_e": {"Zr97": 2.64, "O107": -1.21}, "gap_eV": {"r²SCAN+rVV10": 4.16, "HSE06-D3(BJ)": 5.25}, "band_edges_from_the_vacuum_eV": {"r²SCAN+rVV10": {"highest_filled": -6.88, "lowest_empty": -2.72}, "HSE06-D3(BJ)": {"highest_filled": -7.57, "lowest_empty": -2.32}}, "dipole_e_Å": 0.0}, {"state": "the arriving gas", "is": "a molecule of TiCl₄", "lengths_Å": {"Ti109–Cl111": 2.17}, "bonded_neighbours_Å": {"Ti109": "Cl113 2.17, Cl112 2.17, Cl110 2.17, Cl111 2.17", "Cl111": "Ti109 2.17"}, "bader_charges_e": {"Ti109": 2.01, "Cl111": -0.5}, "homo_lumo_gap_eV": {"r²SCAN+rVV10": 4.08, "HSE06-D3(BJ)": 5.12}}, {"state": "the path's start", "is": "a minimum", "energy_eV": -3.05, "lengths_Å": {"Ti109–O107": 1.74, "Cl111–Zr97": 2.76, "Ti109–Cl111": 2.38, "O107–Zr97": 2.35}, "bonded_neighbours_Å": {"Zr97": "O73 2.04, O94 2.11, O76 2.14, O103 2.18, O100 2.20, O107 2.35, Cl111 2.76", "O107": "Ti109 1.74, Zr83 2.15, Zr97 2.35", "Ti109": "O107 1.74, Cl112 2.19, Cl113 2.31, Cl111 2.38, Cl110 2.54", "Cl111": "Ti109 2.38, Zr97 2.76"}, "bader_charges_e": {"Zr97": 2.66, "O107": -1.15, "Ti109": 2.11, "Cl111": -0.62, "sum over the atoms from the gas": -0.33}, "gap_eV": {"r²SCAN+rVV10": 2.51, "HSE06-D3(BJ)": 3.71}, "dipole_e_Å": -0.38, "other_bonds_since_the_reactants": "Zr88–Cl110 and Zr93–Cl113 formed"}, {"state": "the saddle", "is": "a saddle", "energy_eV": -2.71, "lengths_Å": {"Ti109–O107": 1.78, "Cl111–Zr97": 2.51, "Ti109–Cl111": 3.58, "O107–Zr97": 2.29}, "angles_deg": {"Cl111–Ti109–O107": 66, "Zr97–O107–Ti109": 123, "Ti109–Cl111–Zr97": 69, "O107–Zr97–Cl111": 86}, "bonded_neighbours_Å": {"Zr97": "O94 2.10, O76 2.15, O73 2.15, O103 2.18, O100 2.26, O107 2.29, Cl111 2.51", "O107": "Ti109 1.78, Zr83 2.22, Zr97 2.29", "Ti109": "O107 1.78, O86 2.10, Cl112 2.21, Cl113 2.29, Cl110 2.37", "Cl111": "Zr97 2.51"}, "bader_charges_e": {"Zr97": 2.66, "O107": -1.16, "Ti109": 2.13, "Cl111": -0.69, "sum over the atoms from the gas": -0.31}, "gap_eV": {"r²SCAN+rVV10": 2.52, "HSE06-D3(BJ)": 3.61}, "dipole_e_Å": -0.65, "other_bonds_since_the_reactants": "O86–Ti109, Zr88–Cl110 and Zr93–Cl113 formed"}, {"state": "the path's end", "is": "a minimum", "energy_eV": -3.02, "lengths_Å": {"Ti109–O107": 1.78, "Cl111–Zr97": 2.92, "Ti109–Cl111": 4.55, "O107–Zr97": 2.26}, "bonded_neighbours_Å": {"Zr97": "O73 2.07, O76 2.10, O94 2.13, O103 2.18, O100 2.18, O107 2.26, Cl111 2.92", "O107": "Ti109 1.78, Zr97 2.26, Zr83 2.29", "Ti109": "O107 1.78, O86 2.06, Cl112 2.22, Cl113 2.28, Cl110 2.37", "Cl111": "Zr90 2.59, Zr97 2.92"}, "bader_charges_e": {"Zr97": 2.68, "O107": -1.17, "Ti109": 2.13, "Cl111": -0.7, "sum over the atoms from the gas": -0.34}, "gap_eV": {"r²SCAN+rVV10": 2.72, "HSE06-D3(BJ)": 3.85}, "dipole_e_Å": -0.53, "other_bonds_since_the_reactants": "O86–Ti109, Zr88–Cl110, Zr90–Cl111 and Zr93–Cl113 formed"}]}, "structures": {"about": "Positions in Å of the reacting groups and the atoms that hold them, with the vacuum along +z. The slab is periodic in its plane, so two bonded atoms may be printed a cell apart. The minima and saddles are r²SCAN+rVV10's.", "the path's start": "O73 0.47 10.25 12.37; O76 -2.35 11.09 12.66; Zr83 2.24 9.16 13.19; O86 0.84 7.63 13.35; Zr88 2.04 5.80 13.47; Zr90 -3.61 9.48 13.36; Zr93 -1.15 7.01 13.68; O94 0.81 12.57 13.97; Zr97 -0.62 11.02 13.92; O100 -1.69 9.10 14.14; O103 -1.67 12.89 14.32; O107 1.17 9.88 14.91; Ti109 0.76 9.04 16.39; Cl110 2.38 7.15 15.89; Cl111 -0.91 10.72 16.65; Cl112 1.96 9.63 18.12; Cl113 -0.79 7.33 16.46", "the saddle": "O73 0.44 10.11 12.39; O76 -2.37 11.07 12.69; Zr83 2.21 9.22 13.19; O86 0.92 7.63 13.97; Zr88 2.07 5.75 13.49; Zr90 -3.59 9.46 13.41; Zr93 -1.20 6.94 13.70; O94 0.80 12.53 13.89; Zr97 -0.66 11.02 13.99; O100 -1.61 8.97 13.95; O103 -1.66 12.94 14.26; O107 1.09 9.93 14.97; Ti109 0.89 8.43 15.91; Cl110 2.63 6.83 16.07; Cl111 -1.85 10.72 16.17; Cl112 1.34 9.16 17.94; Cl113 -0.97 7.19 16.40", "the path's end": "O73 0.46 10.17 12.37; O76 -2.34 11.07 12.65; Zr83 2.23 9.24 13.18; O86 0.96 7.65 13.99; Zr88 2.09 5.75 13.48; Zr90 -3.59 9.50 13.48; Zr93 -1.17 6.96 13.70; O94 0.82 12.53 13.89; Zr97 -0.66 10.99 13.91; O100 -1.52 8.99 13.96; O103 -1.62 12.91 14.29; O107 1.02 9.94 15.00; Ti109 0.96 8.41 15.90; Cl110 2.68 6.79 16.08; Cl111 -2.96 10.71 15.69; Cl112 1.44 9.19 17.92; Cl113 -0.95 7.30 16.43"}, "run_times": ["search for the step's paths with the learned potential PET-MAD and D3(BJ) (113 atoms): 3,623 s on 16 vCPUs (AMD EPYC).", "first guesses at the step's saddles with the learned potential PET-MAD and D3(BJ) (113 atoms): 436 s on 16 vCPUs (AMD EPYC).", "searches for saddles and their ends with a learned potential, and not DFT, 3 runs (113 atoms): 14 to 298 s each on one shared H100.", "turning groups about their bonds, with no energies: 2 s on 4 vCPUs (AMD EPYC).", "relaxations with a learned potential, and not DFT, 2 runs (113 atoms): 20 to 38 s each on one shared H100.", "checks of the proposed structures with the learned potential PET-MAD and D3(BJ), 2 runs (113 atoms): 33 to 1,197 s each on 8 vCPUs (AMD EPYC).", "r²SCAN+rVV10 relaxation in VASP, with the learned potential PET-MAD choosing the steps, 8 runs (108 to 113 atoms): 509 to 849 s each on 32 vCPUs (AMD EPYC, Intel Xeon).", "r²SCAN+rVV10 single point in VASP, after a rough start in RPBE, 11 runs (108 to 113 atoms): 281 to 1,798 s each on 32 vCPUs (AMD EPYC, Intel Xeon).", "r²SCAN+rVV10 relaxation of a molecule in VASP, with the learned potential PET-MAD choosing the steps (5 atoms): 191 s on 8 vCPUs (AMD EPYC).", "r²SCAN+rVV10 single point of a molecule in VASP, after a rough start in RPBE (5 atoms): 210 s on 8 vCPUs (AMD EPYC).", "r²SCAN+rVV10 search for saddles and their ends in VASP, with the learned potential PET-MAD choosing the steps (113 atoms): 22,514 s on 32 vCPUs (AMD EPYC).", "search for the lowest product with the learned potential PET-MAD and D3(BJ) (113 atoms): 377 s on 16 vCPUs (AMD EPYC).", "rev-vdW-DF2 single point in VASP, after a rough start in RPBE, 5 runs (108 to 113 atoms): 338 to 1,888 s each on 16 vCPUs (AMD EPYC, Intel Xeon).", "RPBE single point in VASP, after a rough start in RPBE, 5 runs (108 to 113 atoms): 245 to 934 s each on 16 vCPUs (AMD EPYC, Intel Xeon).", "HSE06-D3(BJ) single point in VASP, after a rough start in RPBE, 5 runs (108 to 113 atoms): 1,000 to 5,824 s each on 32 vCPUs (AMD EPYC).", "rev-vdW-DF2 single point of a molecule in VASP, after a rough start in RPBE (5 atoms): 841 s on 8 vCPUs (AMD EPYC).", "RPBE single point of a molecule in VASP, after a rough start in RPBE (5 atoms): 155 s on 8 vCPUs (AMD EPYC).", "HSE06-D3(BJ) single point of a molecule in VASP, after a rough start in RPBE (5 atoms): 67 s on 8 vCPUs (AMD EPYC).", "r²SCAN+rVV10 force constants by finite differences in VASP, 4 runs (108 to 113 atoms): 5,940 to 12,643 s each on 32 vCPUs (AMD EPYC, Intel Xeon).", "r²SCAN+rVV10 force constants by finite differences in VASP (5 atoms): 1,065 s on 8 vCPUs (Intel Xeon)."]}